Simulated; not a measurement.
{"series": "HBr splitting across the bonds of amorphous HfSiO₄", "what_changes": "the bond", "about": "These values are gathered from the members' own records, and the series may have further members that aren't given here. A pair of members is compared in the methods that have both. The methods disagree on it if two put it in opposite orders, each by more than any stated margin, and it's otherwise too close to tell if one is within that margin. Signs are counted likewise. A percentage is null where the mean size is within the margin. Agreement between methods doesn't show that they're right.", "quantities": [{"quantity": "the lowest energy of reaction, in eV", "methods_and_checks": ["Plane-wave PAW DFT in VASP 6.6.1, at Γ, in periodic amorphous cells with no surface, which a learned potential quenched or annealed and DFT relaxed. The learned potential PET-MAD searched the bonds, and r²SCAN+rVV10 repeated a few. The other methods are single points at its structures. A molecule H–Y splits across a bond M–X, to give M–Y and X–H. It reacts, with no second one to help it, and energies have no zero-point term. A top is a path's highest saddle, and its barrier counts from the lowest minimum found before it, inside the film. A lowest value is among the few bonds that DFT repeated, and a typical one is a mean over about three near the potential's median. Energies over the free gas include the strain of making room in a cell of fixed volume, which a surface would spare, and which can outweigh the bonds' own energies in a dense film or for a large molecule. At a metal, Y usually ends among several cations, of which M is only one and needn't be the nearest, so a film's different bonds can give much the same products. In a silicate X may have no second Si, so that the reaction there cuts no bridge between two Si. These reactions missed our thin check against measurements: the lowest energies of reaction were about 1.1 eV (530%) too low, the measured ones lay between our lowest and typical ones, and one of three orders was wrong. In small molecules all four functionals put such tops about 0.2 eV (15%) under CCSD(T)'s, so their agreement doesn't bound the error. A typical value is also unsure by about 0.2 eV (11 to 27%), from the choice of bonds. In films with a metal, a harder search moved values by up to 0.4 eV (about half their size), and a large molecule's typical ones by far more."], "members": [{"member": "Hf–O", "note": "M and X stay bonded.", "r²SCAN+rVV10": -1.38, "r²SCAN": -0.98, "rev-vdW-DF2": -1.06, "PBE0-D3(BJ)": -1.45}, {"member": "Si–O", "note": "M and X stay bonded.", "r²SCAN+rVV10": -0.48, "r²SCAN": -0.08, "rev-vdW-DF2": -0.31, "PBE0-D3(BJ)": -0.59}], "agreement": {"margin": 0.1, "all methods": {"on_each_member's_sign": {"agree": 1, "disagree": 0, "too_close_to_tell": 1}, "on_each_pair's_order": {"agree": 1, "disagree": 0}}, "r²SCAN against r²SCAN+rVV10": {"on_each_member's_sign": {"agree": 1, "disagree": 0, "too_close_to_tell": 1}, "on_each_pair's_order": {"agree": 1, "disagree": 0}, "mean_difference": 0.4, "mean_absolute_difference_as_percent_of_the_mean_size": 43.0, "mean_absolute_difference_in_changes_between_members_as_percent_of_their_mean_size": 0.0}, "rev-vdW-DF2 against r²SCAN+rVV10": {"on_each_member's_sign": {"agree": 2, "disagree": 0}, "on_each_pair's_order": {"agree": 1, "disagree": 0}, "mean_difference": 0.245, "mean_absolute_difference_as_percent_of_the_mean_size": 26.3, "mean_absolute_difference_in_changes_between_members_as_percent_of_their_mean_size": 16.7}, "PBE0-D3(BJ) against r²SCAN+rVV10": {"on_each_member's_sign": {"agree": 2, "disagree": 0}, "on_each_pair's_order": {"agree": 1, "disagree": 0}, "mean_difference": -0.09, "mean_absolute_difference_as_percent_of_the_mean_size": 9.7, "mean_absolute_difference_in_changes_between_members_as_percent_of_their_mean_size": 4.4}}}, {"quantity": "a typical energy of reaction, in eV", "methods_and_checks": ["Plane-wave PAW DFT in VASP 6.6.1, at Γ, in periodic amorphous cells with no surface, which a learned potential quenched or annealed and DFT relaxed. The learned potential PET-MAD searched the bonds, and r²SCAN+rVV10 repeated a few. The other methods are single points at its structures. A molecule H–Y splits across a bond M–X, to give M–Y and X–H. It reacts, with no second one to help it, and energies have no zero-point term. A top is a path's highest saddle, and its barrier counts from the lowest minimum found before it, inside the film. A lowest value is among the few bonds that DFT repeated, and a typical one is a mean over about three near the potential's median. Energies over the free gas include the strain of making room in a cell of fixed volume, which a surface would spare, and which can outweigh the bonds' own energies in a dense film or for a large molecule. At a metal, Y usually ends among several cations, of which M is only one and needn't be the nearest, so a film's different bonds can give much the same products. In a silicate X may have no second Si, so that the reaction there cuts no bridge between two Si. These reactions missed our thin check against measurements: the lowest energies of reaction were about 1.1 eV (530%) too low, the measured ones lay between our lowest and typical ones, and one of three orders was wrong. In small molecules all four functionals put such tops about 0.2 eV (15%) under CCSD(T)'s, so their agreement doesn't bound the error. A typical value is also unsure by about 0.2 eV (11 to 27%), from the choice of bonds. In films with a metal, a harder search moved values by up to 0.4 eV (about half their size), and a large molecule's typical ones by far more."], "members": [{"member": "Hf–O", "note": "It's over 3 bonds. The potential found a path of this reaction's own at only 13 of 24 random bonds. M and X stay bonded at 2 of them.", "r²SCAN+rVV10": 0.84, "r²SCAN": 1.26, "rev-vdW-DF2": 0.96, "PBE0-D3(BJ)": 0.77}, {"member": "Si–O", "note": "It's over 3 bonds. The potential found a path of this reaction's own at only 9 of 24 random bonds. M and X stay bonded at 1 of them.", "r²SCAN+rVV10": 1.02, "r²SCAN": 1.45, "rev-vdW-DF2": 1.05, "PBE0-D3(BJ)": 1.01}], "agreement": {"margin": 0.1, "all methods": {"on_each_member's_sign": {"agree": 2, "disagree": 0}, "on_each_pair's_order": {"agree": 0, "disagree": 0, "too_close_to_tell": 1}}, "r²SCAN against r²SCAN+rVV10": {"on_each_member's_sign": {"agree": 2, "disagree": 0}, "on_each_pair's_order": {"agree": 1, "disagree": 0}, "mean_difference": 0.425, "mean_absolute_difference_as_percent_of_the_mean_size": 45.7, "mean_absolute_difference_in_changes_between_members_as_percent_of_their_mean_size": 5.6}, "rev-vdW-DF2 against r²SCAN+rVV10": {"on_each_member's_sign": {"agree": 2, "disagree": 0}, "on_each_pair's_order": {"agree": 0, "disagree": 0, "too_close_to_tell": 1}, "mean_difference": 0.075, "mean_absolute_difference_as_percent_of_the_mean_size": 8.1, "mean_absolute_difference_in_changes_between_members_as_percent_of_their_mean_size": 50.0}, "PBE0-D3(BJ) against r²SCAN+rVV10": {"on_each_member's_sign": {"agree": 2, "disagree": 0}, "on_each_pair's_order": {"agree": 1, "disagree": 0}, "mean_difference": -0.04, "mean_absolute_difference_as_percent_of_the_mean_size": 4.3, "mean_absolute_difference_in_changes_between_members_as_percent_of_their_mean_size": 33.3}}}]}